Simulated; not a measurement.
{"material": "amorphous La₂Hf₂O₇", "defect": "Zr in place of Hf", "method": "These results are calculated by density functional theory, in the hybrid HSE06 unless a key names another functional. The film is modelled by 6 periodic cells, with no surface, which were chosen from 8 for a low energy and a wide gap. First the learned potential PET-MAD-S 1.6 quenched them from the melt at about 80 K/ps, with springs to keep hot anions from pairing. r²SCAN then aged each by keeping whichever of over 100 local disturbances lowered it, and r²SCAN+rVV10 relaxed it to zero stress. Plain r²SCAN then relaxed its atoms once more. Each site is a random Hf atom of a cell. The film only relaxes about the defect, and isn't melted or annealed with it, so an impurity that was there during growth may be bonded otherwise. Our plane-wave PAW DFT code relaxed each charge at fixed volume and spin, first in r²SCAN (500 eV) from distorted starts and from the neighbouring charges' structures, and then in HSE06 (450 eV) from the best of those, at Γ. Spin–orbit coupling and zero-point motion are left out. Charged cells have Kumagai and Oba's correction, and vertical levels that of Gake et al., both in our own code, with the film's dielectric constants from perturbation theory in r²SCAN, at Γ in one to three of its cells.", "known_error": "In our tests, mostly on vacancies, H and main-group guests in oxides and nitrides, a site's thermodynamic level in HSE06 moved by 0.05 eV in VASP at the same structures (root mean square), by 0.2 in a cell four times as large, and by 0.2 with 60% more starts, which moved a mean of six sites by 0.1. Most hardly moved, and a few by 1 eV or more. Those starts moved HSE06's vertical levels by 0.4 eV, and formation energies in both HSE06 and r²SCAN by 0.2, apart from two sites in Si₃N₄. Where we compared them, HSE06's gaps of such cells lay from about 1.5 eV under measured ones (SiO₂ and AlN) to about 1 over (Nb₂O₅), so whether a level near an edge is in a real film's gap isn't settled.", "check_against_measurements": "In HSE06, eleven vertical levels in amorphous oxides were 0.9 eV from measured absorption, photoemission and detrapping energies (root mean square), which misses our bar of 0.6, though an absorption also has the attraction that these leave out. The error in a change was 1.2 eV, against 2.1 for predicting none. HSE06's thermodynamic levels in two silicate glasses failed against redox potentials in melts: under 80% of pairs were in order, and changes were worse than predicting none. A melt compensates each charge and these cells don't, and the errors follow the defect's charge, by about 1 eV for each unit.", "definitions": "A level is the Fermi level at which two relaxed charges are equal in energy, whatever barrier lies between them. A vertical level keeps the atoms of its first charge, and has no attraction between electron and hole. Each method's edges are its own highest filled and lowest empty levels of the same cell with nothing added. They can be tail states, and they and the film's own traps can lie on the miscoordinated atoms that a fast quench leaves. U is the level at which a charge gains an electron less that at which it loses one. It is given only at sites where every carrier is on or beside the defect, and the spin on the Zr changes in both steps with no bond between anions made or broken, so its mean needn't be the difference of the mean levels. A carrier counts as spread if under about half of it lies in a sphere of 15 atoms' volume. So small a cell can't hold a shallow, hydrogen-like state. A state with no unpaired electron is spin-restricted. Each method has its own state of each charge, which is the lowest that it found, except that one with a spread carrier has to be 0.7 eV lower to count, and one with a carrier trapped elsewhere 0.5 eV. Charges that weren't tried can be lower, as the film itself can trap further carriers. A bond is any contact within 0.45 Å of the covalent radii's sum that no third atom bridges at over 80°. Formation energies have the Fermi level at the method's own valence edge, and exchange atoms with ω-Zr and hcp Hf. They leave out what the glass itself gained, where undoing the defect shows a gain. If the Zr held all the change, its formal valence would be the charge plus 4. An atom's spin or share is that in its Voronoi cell.", "charges_tried": ["+1", "0", "−1"], "site": "2 of 6", "place_angstrom": [8.25, 9.56, 6.83], "bonds_of_the_Hf_that_was_there_in_r2scan": "O at 2.01, O at 2.09, O at 2.10, O at 2.12, O at 2.13, O at 2.15 Å", "the_host_cells_atoms_by_number_of_bonds_in_r2scan": {"Hf": {"5": 1, "6": 17, "7": 2}, "La": {"6": 1, "7": 10, "8": 9}, "O": {"3": 13, "4": 55, "5": 2}}, "structure_before_relaxing_made_from_the_r2scan_host": {"lattice_angstrom": [[11.857, -0.414, -0.099], [-0.416, 11.596, -0.217], [-0.102, -0.222, 11.508]], "positions_angstrom": {"Hf1": [1.47, 8.93, 4.31], "Hf2": [7.55, 11.41, 9.26], "Hf3": [2.29, 0.39, 5.08], "Hf4": [4.91, 8.23, 5.99], "Hf5": [11.11, 3.63, 7.07], "Hf6": [2.68, 2.45, 7.59], "Hf7": [8.72, 3.78, 10.34], "Hf8": [5.84, 8.78, 2.05], "Hf9": [3.91, 6.33, 3.32], "Hf10": [2.47, 0.66, 10.66], "Hf11": [2.04, 5.89, 6.21], "Hf12": [1.35, 3.38, 4.1], "Hf13": [3.97, 5.89, 11.33], "Hf14": [1.48, 6.65, 9.42], "Hf15": [10.89, 9.5, 9.53], "Hf16": [10.26, 7.0, 11.41], "Hf17": [7.69, -0.51, 4.3], "Hf18": [4.22, 3.43, 1.7], "Hf19": [9.77, 8.72, 3.21], "La20": [5.21, -0.06, 6.84], "La21": [10.74, 7.18, 7.08], "La22": [10.96, 1.38, 10.07], "La23": [7.7, 6.03, 5.31], "La24": [7.95, 2.4, 7.23], "La25": [4.32, 0.1, 2.28], "La26": [1.73, 8.95, 0.97], "La27": [7.31, 5.66, 1.47], "La28": [10.96, 5.64, 3.89], "La29": [11.07, 0.12, 6.3], "La30": [4.85, 9.31, 10.22], "La31": [5.19, 2.8, 4.82], "La32": [0.51, 0.69, 2.02], "La33": [8.5, 10.74, 0.86], "La34": [9.25, 2.46, 13.62], "La35": [2.11, 9.68, 7.72], "La36": [7.42, 7.18, 9.24], "La37": [0.96, 4.46, 0.63], "La38": [5.74, 2.06, 10.44], "La39": [5.1, 4.9, 7.87], "O40": [9.47, 7.31, 1.72], "O41": [0.18, 6.56, 11.34], "O42": [2.83, 4.45, 7.37], "O43": [2.36, 5.15, 4.14], "O44": [7.68, 3.36, 12.08], "O45": [3.18, 9.29, 5.47], "O46": [6.01, 6.85, 7.01], "O47": [8.44, 7.58, 7.09], "O48": [0.46, 4.56, 5.57], "O49": [6.06, 12.42, 8.31], "O50": [9.37, 10.76, 10.06], "O51": [0.77, 7.41, 5.57], "O52": [10.29, 9.56, 7.52], "O53": [0.75, -0.14, 9.64], "O54": [4.74, 2.51, 7.17], "O55": [2.75, 0.4, 7.08], "O56": [2.85, 7.63, 10.77], "O57": [10.05, 2.2, 6.11], "O58": [8.96, -0.02, 7.62], "O59": [8.43, 0.64, 2.88], "O60": [0.64, 10.4, 5.58], "O61": [9.88, 5.11, 6.14], "O62": [6.47, 9.71, 5.75], "O63": [8.68, 4.9, 3.2], "O64": [0.57, 1.38, 4.38], "O65": [9.73, 7.69, 9.58], "O66": [5.12, 4.34, 0.11], "O67": [0.5, 8.48, 9.04], "O68": [8.51, 1.71, 10.03], "O69": [-0.65, 9.48, 0.07], "O70": [7.18, 9.48, 8.64], "O71": [-0.2, 3.97, 2.82], "O72": [-0.09, 8.36, 3.09], "O73": [9.03, 10.28, 4.98], "O74": [2.38, 5.06, 10.33], "O75": [3.85, 6.52, 5.47], "O76": [6.32, 11.29, 10.86], "O77": [8.59, 5.75, 10.93], "O78": [9.68, 7.43, 4.75], "O79": [12.14, 5.31, 7.94], "O80": [10.36, 10.38, 2.35], "O81": [3.57, -0.82, 9.81], "O82": [5.65, 10.54, 3.06], "O83": [0.52, 2.46, 7.78], "O84": [4.5, 9.31, 7.7], "O85": [6.87, 8.73, 0.28], "O86": [2.62, 2.49, 5.44], "O87": [9.87, 3.48, 8.65], "O88": [2.58, 7.15, 7.83], "O89": [4.27, 9.59, 1.01], "O90": [10.33, 0.79, 12.39], "O91": [1.82, 11.26, 0.56], "O92": [6.94, 0.99, 5.46], "O93": [1.8, 10.71, 3.19], "O94": [10.45, 3.43, 11.41], "O95": [7.0, 3.92, 9.13], "O96": [7.82, 9.27, 2.79], "O97": [5.08, 6.91, 1.48], "O98": [4.06, 1.74, 0.41], "O99": [5.15, 4.68, 3.15], "O100": [6.73, 4.14, 6.11], "O101": [5.57, 7.63, 3.92], "O102": [2.45, 2.71, 2.51], "O103": [5.44, 2.16, 2.59], "O104": [2.64, 7.91, 2.95], "O105": [3.31, 2.07, 9.43], "O106": [3.05, 5.3, 1.53], "O107": [5.27, 6.45, 9.89], "O108": [12.99, 1.82, -0.18], "O109": [3.8, 12.15, 4.46], "Zr110": [8.25, 9.56, 6.83]}}, "gap_in_hse06_ev": 5.18, "gap_in_r2scan_ev": 4.05, "levels": [{"charges": "+1/0", "above_valence_edge_in_hse06_ev": 0.62, "below_conduction_edge_in_hse06_ev": 4.56, "above_valence_edge_in_r2scan_ev": 0.05, "notes_on_hse06": ["Here a carrier lies mainly on the film's atoms beyond the defect's first neighbours at charge +1, in a trap that the film has anyway or that the defect made."]}, {"charges": "0/−1", "above_valence_edge_in_hse06_ev": 4.8, "below_conduction_edge_in_hse06_ev": 0.39, "above_valence_edge_in_r2scan_ev": 3.96}], "vertical_levels": [{"from_charge": "−1", "to_charge": "0", "above_valence_edge_in_hse06_ev": 3.59, "below_conduction_edge_in_hse06_ev": 1.59}], "states_in_hse06": [{"charge": "+1", "unpaired_electrons": 1, "carriers": "some trapped elsewhere in the film", "lowest_of_the_charges_tried_at_fermi_levels": "below 0.62 eV", "formation_energy_in_r2scan_ev": 0.16, "correction_included_in_hse06_ev": 0.0, "bonds_of_the_added_Zr": "O at 2.01, O at 2.10, O at 2.11, O at 2.13, O at 2.15, O at 2.17 Å", "atoms_with_most_spin": [{"atom": "O54", "spin": 0.73, "from_the_added_atom_angstrom": 6.0, "bonds": "Hf at 2.20, La at 2.57, La at 2.63, La at 2.64 Å"}, {"atom": "O105", "spin": 0.19, "from_the_added_atom_angstrom": 7.0, "bonds": "Hf at 2.01, Hf at 2.14, La at 2.66 Å"}], "other_minima": [{"uncorrected_energy_over_this_in_hse06_ev": 0.06, "unpaired_electrons": 1}], "unpaired_electrons_tried_in_either_method": [1], "starts": {"HSE06": 3, "r²SCAN": 8}, "largest_force_ev_per_angstrom": 0.014, "relaxed_positions_of_atoms_that_moved_over_0.15_angstrom": {"O105": [3.45, 2.06, 9.33]}}, {"charge": "0", "unpaired_electrons": 0, "lowest_of_the_charges_tried_at_fermi_levels": "above 0.62 eV and below 4.80 eV", "formation_energy_in_r2scan_ev": 0.21, "bonds_of_the_added_Zr": "O at 2.01, O at 2.10, O at 2.11, O at 2.13, O at 2.14, O at 2.16 Å", "unpaired_electrons_tried_in_either_method": [0], "starts": {"HSE06": 1, "r²SCAN": 8}, "largest_force_ev_per_angstrom": 0.017}, {"charge": "−1", "unpaired_electrons": 1, "carriers": "on or beside the defect", "lowest_of_the_charges_tried_at_fermi_levels": "above 4.80 eV", "formation_energy_in_r2scan_ev": 4.17, "correction_included_in_hse06_ev": 0.14, "bonds_of_the_added_Zr": "O at 2.10, O at 2.13, O at 2.17, O at 2.22, O at 2.22, O at 2.25 Å", "atoms_with_most_spin": [{"atom": "Zr110", "spin": 0.48}], "other_minima": [{"uncorrected_energy_over_this_in_hse06_ev": -0.41, "unpaired_electrons": 1, "carriers": "some trapped elsewhere in the film"}], "unpaired_electrons_tried_in_either_method": [1], "starts": {"HSE06": 2, "r²SCAN": 7}, "largest_force_ev_per_angstrom": 0.032, "relaxed_positions_of_atoms_that_moved_over_0.15_angstrom": {"O58": [9.13, 0.12, 7.73], "O70": [7.12, 9.4, 8.8]}}]}